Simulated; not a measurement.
{"formula": "NaAgPb2Br6", "space_group": "R3", "property": "relaxed structure and formation energy", "method": {"name": "r²SCAN+rVV10", "program": "dft"}, "notes": ["A learned potential took the relaxation's first steps, and DFT finished it. No distortion of lower symmetry was looked for, except any that an order of spins or orbitals brings, so the crystal may be unstable against one.", "The values with spin–orbit coupling rest on a further run, with no atom moved. All the others leave it out. In our tests on four compounds of Pb, formation energies lay 0.12 eV per atom below measured enthalpies on average without the coupling, and 0.03 below with it.", "The hull is built from a list of measured and predicted phases of these elements, in the same method. Most of those were relaxed by a learned potential and then loosely by DFT, which in a few left the potential's cell as it was.", "In our tests the cohesive energies of 22 transition metals missed by 0.4 eV per atom on average, and a compound carries its elements' errors in proportion.", "Without spin–orbit coupling, which lowers free atoms of Tl, Pb, Bi and Po, the cohesive energy is too high.", "A label such as Pb1 counts that element's sites, in the structure's order.", "The formation energy is relative to bcc Na, fcc Ag, fcc Pb and solid Br₂.", "Our list of phases has no other structure of this formula, so none was compared.", "r²SCAN+rVV10 puts Cu's and Ag's filled d levels too high, so such a compound's gap is typically 1 to 2 eV too narrow, and can close.", "With spin–orbit coupling a gap in r²SCAN+rVV10 is usually too narrow, so it needn't be nearer the real one than the gap without."], "structure": {"cell": {"a": 7.444, "c": 19.88}, "sites": [["Na", "3a", 0, 0, 0], ["Ag", "3a", 0, 0, 0.499], ["Pb", "3a", 0, 0, 0.1947], ["Pb", "3a", 0, 0, 0.6941], ["Br", "9b", 0.0118, 0.3725, 0.7619], ["Br", "9b", 0.024, 0.7086, 0.5937]], "relaxed_in": "r²SCAN+rVV10", "before_relaxation": {"source": "a calculated one from the Alexandria database", "space_group": "R3", "cell": {"a": 7.579, "c": 20.325}, "sites": [["Na", "3a", 0, 0, 0], ["Ag", "3a", 0, 0, 0.4984], ["Pb", "3a", 0, 0, 0.1958], ["Pb", "3a", 0, 0, 0.6955], ["Br", "9b", 0.0149, 0.3703, 0.7653], ["Br", "9b", 0.0154, 0.7073, 0.5968]]}}, "values": {"formation_energy_eV_per_atom": -1.044, "energy_above_hull_meV_per_atom": 36, "cohesive_energy_eV_per_atom": 2.98, "band_gap_eV": 3.3, "gap_is_direct": false, "least_direct_gap_eV": 3.31, "density_g_per_cm3": 5.35, "volume_Å3_per_atom": 31.8, "magnetic_order": "none", "formation_energy_with_spin_orbit_eV_per_atom": -0.986, "band_gap_with_spin_orbit_eV": 2.36, "least_direct_gap_with_spin_orbit_eV": 2.36, "dimensions_of_bonding": 3, "is_polar": true, "nearest_neighbours_Å": {"Ag–Br": 2.81, "Na–Br": 2.87, "Pb–Br": 3.02}, "neighbours": {"Na": "6 Br (3 at 2.87 and 3 at 2.98 Å) [NaBr₆ octahedron, angles 84 to 97°]", "Ag": "6 Br (3 at 2.81 and 3 at 2.94 Å) [AgBr₆ octahedron, angles 83 to 97°]", "Pb1": "6 Br at 3.03 Å [PbBr₆ octahedron, angles 82 to 103°]", "Pb2": "6 Br (3 at 3.02 and 3 at 3.04 Å) [PbBr₆ octahedron, angles 81 to 102°]", "Br1": "1 Ag at 2.81 Å, 1 Na at 2.98 Å and 2 Pb at 3.03 and 3.04 Å", "Br2": "1 Na at 2.87 Å, 1 Ag at 2.94 Å and 2 Pb at 3.02 and 3.03 Å"}, "shortest_distances_of_other_pairs_Å": {"Na–Pb": 3.87, "Ag–Pb": 3.88}, "lowest_mixture_of_other_formulas": [{"formula": "PbBr2", "space_group": "Pnma", "share_of_atoms": 0.6, "formation_energy_eV_per_atom": -1.055, "structure_is_from": "the Materials Project"}, {"formula": "AgBr", "space_group": "Fm-3m", "share_of_atoms": 0.2, "formation_energy_eV_per_atom": -0.436, "structure_is_from": "the Materials Project"}, {"formula": "NaBr", "space_group": "Fm-3m", "share_of_atoms": 0.2, "formation_energy_eV_per_atom": -1.8, "structure_is_from": "the Materials Project"}], "energy_above_that_mixture_meV_per_atom": 36}, "notes_on_the_results": {"notes": ["Through its 6 Br, Na shares a face with 1 Pb, edges with 3 Pb, and corners with 6 Ag and 3 Pb. Through its 6 Br, Ag shares a face with 1 Pb, edges with 3 Pb, and corners with 6 Na and 3 Pb. Through its 6 Br, Pb1 shares a face with 1 Na, edges with 3 Ag, and corners with 3 Na and 6 Pb (Pb–Br–Pb 127°). Through its 6 Br, Pb2 shares a face with 1 Ag, edges with 3 Na, and corners with 3 Ag and 6 Pb (Pb–Br–Pb 127°).", "No moments survive from a start with parallel spins.", "The band gap is indirect, from a point near k = (0.05, 0.17, 0.06) to the zone-boundary point k = (0, 0.5, 1). The least direct gap lies at a point near k = (0.05, 0.29, 0.33). Here k is in the reciprocal axes of the conventional cell."], "on_the_method": {"known_error": "On compounds with a large volume per atom in our tests, it missed measured formation enthalpies by 0.06 eV per atom and volumes by 1.7% on average. Its competing phases and elements may have used any of our builds. Put on one zero, their energies agreed within 0.13 meV per atom in nine of ten, but about one magnetic run in fifty ended in another state."}}, "run_times": {"relaxation_and_ground_state": ["The learned potential PET-MAD, first guess at the structure, which DFT may not use (10 atoms): 11 s on 4 vCPUs (AMD EPYC).", "r²SCAN+rVV10 single point, 3 runs (10 atoms): from 6 s (25 k-points) to 20 s (5×5×5 k-mesh) on 4 vCPUs, summing to 34 s.", "r²SCAN+rVV10 relaxation (10 atoms, 3×3×3 k-mesh, 6 steps): 9 s on 4 vCPUs (AMD EPYC).", "r²SCAN+rVV10 single point with band energies (10 atoms, 3×3×3 k-mesh, bands at 52 k-points): 8 s on 16 vCPUs (Intel Xeon).", "r²SCAN+rVV10 single point with band energies, 2 runs (10 atoms, 3×3×3 k-mesh): 15 s (bands at 30 k-points) and 19 s (bands at 38 k-points) on 4 vCPUs (Intel Xeon).", "r²SCAN+rVV10+SOC single point with band energies, 2 runs (10 atoms, 25 k-points): 9 s (bands at 11 k-points) and 10 s (with a search for the band edges over many further k-points) on 16 vCPUs (Intel Xeon).", "Together these used 13 vCPU-minutes."]}}